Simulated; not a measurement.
{"formula": "La2Ti2O7", "space_group": "P2_1", "property": "an insulator's gap by GW with its levels iterated, and r²SCAN's screening held", "method": {"name": "evGW₀, starting from the crystal as relaxed in r²SCAN", "program": "VASP 6.6.1; our DFT code", "as_run": ["evGW₀, by VASP on top of our DFT code's G₀W₀, on the structure that r²SCAN relaxed in our DFT code, without spin–orbit coupling or phonons. The levels in G are iterated, while the orbitals and the screening stay r²SCAN's. G₀W₀'s gap includes the effect of the self-energy's off-diagonal terms."], "by_quantity": ["band gap, least direct gap: evGW₀"], "in_general": "The quasiparticle levels are put back into the Green's function until they reproduce themselves, while the orbitals and the screening stay r²SCAN's. That suits s and p semiconductors, and fails where r²SCAN's bands are poor. Spin–orbit coupling and phonons are left out. On nine simple solids it missed measured gaps, with phonons' effect removed, by 0.1 eV on average and 0.4 at worst. Those tests extrapolated the basis, where this calculation takes our DFT code's correction for it, and their errors needn't hold where compact d or f levels form a band edge. None of these tests had the self-energy's off-diagonal terms. Our DFT code calculates the first step and VASP the further cycles. Our own scripts extrapolate the first step in k-points, apply our DFT code's correction for the incomplete basis and the effect of its off-diagonal terms, add the cycles' change, and interpolate onto denser bands."}, "caution": "Some of these results are doubtful; see the notes after them.", "structure": {"cell": {"a": 7.784, "b": 5.564, "c": 13.078, "beta": 98.57}, "sites": [["La", "2a", 0.1474, 0, 0.0819], ["La", "2a", 0.2267, 0.5906, 0.4026], ["La", "2a", 0.2792, 0.0963, 0.6148], ["La", "2a", 0.3505, 0.5429, 0.8894], ["Ti", "2a", 0.0318, 0.5845, 0.6193], ["Ti", "2a", 0.0775, 0.0533, 0.8225], ["Ti", "2a", 0.4168, 0.5491, 0.1741], ["Ti", "2a", 0.4726, 0.0858, 0.379], ["O", "2a", 0.0334, 0.3308, 0.5178], ["O", "2a", 0.0297, 0.8959, 0.686], ["O", "2a", 0.0864, 0.7929, 0.9076], ["O", "2a", 0.1033, 0.3861, 0.7266], ["O", "2a", 0.1216, 0.2734, 0.9303], ["O", "2a", 0.1741, 0.6319, 0.1952], ["O", "2a", 0.2233, 0.0508, 0.3924], ["O", "2a", 0.2733, 0.6612, 0.5932], ["O", "2a", 0.3274, 0.0217, 0.8084], ["O", "2a", 0.3834, 0.2782, 0.1028], ["O", "2a", 0.4033, 0.7633, 0.0611], ["O", "2a", 0.4381, 0.4001, 0.3154], ["O", "2a", 0.476, 0.3302, 0.5197], ["O", "2a", 0.4897, 0.8919, 0.2704]], "relaxed_in": "r²SCAN", "starting_structure": "a measured one from the Crystallography Open Database"}, "values": {"band_gap_by_evGW₀_in_eV": 5.06, "least_direct_gap_by_evGW₀_in_eV": 5.08}, "notes_on_the_results": {"notes": ["evGW₀, by VASP on top of our DFT code's G₀W₀, on the structure that r²SCAN relaxed in our DFT code, without spin–orbit coupling or phonons. The levels in G are iterated, while the orbitals and the screening stay r²SCAN's. G₀W₀'s gap includes the effect of the self-energy's off-diagonal terms.", "Band gap by evGW₀: 5.06 eV, indirect, from a point near k = (0, 0.18, 0) to Γ. At their nearest, the two edges' k-points lie 0.20 Å⁻¹ apart. The least direct gap is 5.08 eV, at Γ. Other k-points, in another valley or along a flat band, lie so near an edge in energy that whether the gap is direct is too close to tell. Taken at face value, the valence band is 0.04 eV lower at a point near k = (0, 0.25, 0.5) than at a point near k = (0, 0.18, 0). Here k is in the reciprocal axes of the conventional cell.", "Between the two edge states r²SCAN gives a gap of 3.31 eV, one step of GW from it gives 4.61 and evGW₀ gives 5.06.", "One step keeps only the share Z of the correction, 0.75 at the top and 0.75 at the bottom.", "Convergence: the first step is our DFT code's, extrapolated in its k-mesh, and with that program's own correction for its incomplete basis, which VASP's cycles lack. The first step also has the self-energy's off-diagonal terms, which let the bands mix and change its gap by −0.03 eV. The cycles lack those too. What the cycles add to it is VASP's, on 2 k-points with the screening cut off at 100 eV. The numerical error is about ±0.28 eV, its largest part from the first step. That error's share from the basis isn't measured for this crystal, but is taken as 40% of G₀W₀'s correction for it, and at least 0.25 eV, with more for the cycles.", "The compact d and f levels of La and Ti converge very slowly with the basis in GW, so where they form a band edge, the gap rests on our DFT code's correction for that basis, and may be off by a few tenths of an eV. But its accuracy isn't established for Ti, where the error may be larger. r²SCAN can mix the empty f levels of La with the d levels, which the off-diagonal terms can undo. The weights Z, the gaps between the same states and any remark on the bands' order are for the states before they mix.", "The self-energy's off-diagonal terms, which G₀W₀ usually leaves out, are included here. They change its band gap by −0.03 eV, and that figure may be off by an amount that isn't measured for this crystal."], "on_the_method": {"caveats": ["The compact d and f levels of La and Ti converge very slowly with the basis in GW, so where they form a band edge, the gap rests on our DFT code's correction for that basis, and may be off by a few tenths of an eV. But its accuracy isn't established for Ti, where the error may be larger.", "The self-energy's off-diagonal terms, which G₀W₀ usually leaves out, are included here. They change its band gap by −0.03 eV, and that figure may be off by an amount that isn't measured for this crystal.", "The numerical error is about ±0.28 eV, its largest part from the first step. That error's share from the basis isn't measured for this crystal, but is taken as 40% of G₀W₀'s correction for it, and at least 0.25 eV, with more for the cycles."], "uncertainty_of_the_calculation": {"band gap": "0.28 eV"}}}, "run_times": {"this_calculation": ["Our DFT code, G₀W₀@r²SCAN quasiparticle energies with their ground state (44 atoms, 4 k-points, 1,448 bands, 100 eV screening cutoff): 2.3 min on 16 vCPUs (Intel Xeon).", "Our DFT code, G₀W₀@r²SCAN quasiparticle energies with their ground state (44 atoms, 12 k-points, 1,448 bands, 100 eV screening cutoff): 3.4 min on 60 vCPUs (AMD EPYC).", "Our DFT code, G₀W₀@r²SCAN quasiparticle energies without the basis correction, with their ground state (44 atoms, 12 k-points, 1,448 bands, 100 eV screening cutoff): 3.6 min on 16 vCPUs (Intel Xeon).", "Our DFT code, G₀W₀@r²SCAN quasiparticle energies with the basis correction, with their ground state (44 atoms, 12 k-points, 1,056 bands, 101 eV screening cutoff): 5.2 min on 16 vCPUs (Intel Xeon).", "Our DFT code, G₀W₀@r²SCAN quasiparticle energies with the basis correction and off-diagonal terms, with their ground state (44 atoms, 12 k-points, 1,299 bands, 101 eV screening cutoff): 91 min on 16 vCPUs (Intel Xeon).", "Our DFT code, r²SCAN single point with band energies (44 atoms, 18 k-points, bands at 4 k-points): 38 s on 16 vCPUs (Intel Xeon)."]}}